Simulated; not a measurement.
{"material": "amorphous Al₀.₈Sc₀.₂O₁.₅ on monolayer WSe₂", "family": "amorphous insulators on monolayer channels", "design": {"channel": "WSe2", "host": "Al", "guest": "Sc", "share": 0.2, "nitrogen": 0}, "what": "one periodic stack of amorphous Al₀.₈Sc₀.₂O₁.₅ and monolayer WSe₂, with two interfaces", "formula": "Al45Sc11W12H8O88Se24", "method": "A stack is periodic, with one perfect trigonal prismatic sheet of 12 formula units between the two faces of a film of the insulator. The film was melted and quenched alone by the learned potential PET-MAD, with every mass set to 25 u, and four hydrogens on each face, which extra anions balance (two H₂O in an oxide). Restraints kept it within 21 Å, the anions apart, and each hydrogen on an anion near its face. That potential, with D3's dispersion, laid the sheet on the film and set the stack's height. Then r²SCAN+rVV10 relaxed its atoms for up to about eight steps at Γ, and r²SCAN at one other k-point lined up the sheet and the film's middle by the potentials at their atoms. The insulator's edges are medians over 6 cells of the glass alone, which PET-MAD quenched and r²SCAN relaxed. They are from PBE0 with 1/ε∞ of exact exchange, in one snapshot of PET-MAD's zero-point and 300 K vibrations. The sheet is cut from the 2H crystal, as r²SCAN+rVV10 relaxes that. Its edges are the free sheet's in HSE06, each moved as spin–orbit coupling moves r²SCAN's. The code is our DFT code, but for the crystal, the spin–orbit shifts and the glass's ε∞, which are VASP's.", "check_against_measurements": {"summary": "This method failed its check, against 20 barriers for holes by photoemission on MoS₂ and WS₂ of one or more layers. A change of insulator was 1.31 eV off (root mean square), where 0.5 was allowed and predicting no change gives 1.28. The values were 1.0 eV off, and the worst, one each of TiO₂ and ZnO, 2.5 eV. Three changes of channel on silica were 0.95 eV off, against 0.57. Six conduction edges by internal photoemission were from 0.4 eV too low to 1.4 eV too high. These figures are from before hydrogen was tethered to the anions in the melt. The channel's gap, which the barrier for electrons subtracts, is unchecked, as are the density, the permittivity and the bonds.", "properties": {}}, "caveats": ["The barriers rest on the dipoles of the film's faces, which the potential and the assumed amount of hydrogen set, and the standard errors leave that out. The potential feels no long-range field, and nothing keeps a film unpolarised. So a stack's barriers are for the film's middle, between faces whose own can differ by 2 eV. An insulator that is grown on a sheet may meet it quite differently, and its screening of the sheet's gap isn't included.", "A stack has a gap if r²SCAN gives it over 0.3 eV at its one k-point. The others are averaged in, and the mean is unsound if they are the majority.", "By our own rule, a cell is partly crystallised if its cations' strongest Bragg peak is over half a perfect crystal's. Glassy ones have 0.15 to 0.4 of it, and some lie between.", "The hybrid's gaps of these glasses can miss those of real films by about 2 eV either way. Silica's is 9.9 eV against a measured 8.9 (Afanas'ev and Stesmans, 2000).", "The quick quench leaves defects in some films, such as molecules of water, or silicon with under four anions."], "this_stack": {"electron_barrier_ev": 1.72, "hole_barrier_ev": 3.497, "r2scan_gap_at_one_k_point_ev": 2.283}, "mean_of_all_stacks": {"electron_barrier_ev": 1.637, "hole_barrier_ev": 3.582, "percent_with_a_gap": 100.0}, "partly_crystallised": false, "strongest_bragg_peak_of_the_cations": 0.273, "closest_pair_across_without_hydrogen": {"atoms": "Se–O", "angstrom": 3.11}, "hydrogens_on_no_anion": 0, "oxygens_with_two_or_more_hydrogens": 0, "quench_ps": 13.8, "structure_from_learned_potential": {"lattice_angstrom": [[11.424, 0.0, 0.0], [-5.712, 9.894, 0.0], [0.0, 0.0, 24.416]], "sites_fractional": [["W", 0.164, 0.6562, 0.0673], ["Se", 0.8306, 0.32, 0.0014], ["Se", 0.8322, 0.3232, 0.1358], ["W", 0.3328, 0.9908, 0.0677], ["Se", 0.9974, 0.6551, 0.9992], ["Se", 0.9981, 0.6568, 0.1358], ["W", 0.1653, 0.1571, 0.0664], ["Se", 0.8316, 0.8226, 0.9987], ["Se", 0.8328, 0.8238, 0.1344], ["W", 0.3313, 0.4902, 0.0672], ["Se", 0.9986, 0.1571, 0.9985], ["Se", 0.9977, 0.1567, 0.1338], ["W", 0.4991, 0.823, 0.0678], ["Se", 0.1649, 0.49, 0.9989], ["Se", 0.1648, 0.4907, 0.135], ["W", 0.4977, 0.3229, 0.0675], ["Se", 0.166, 0.9898, 0.9988], ["Se", 0.1651, 0.9902, 0.1345], ["W", 0.6646, 0.6568, 0.0674], ["Se", 0.3319, 0.3237, 0.9985], ["Se", 0.3305, 0.323, 0.1349], ["W", 0.8311, 0.9895, 0.0664], ["Se", 0.4982, 0.6566, 0.9993], ["Se", 0.4977, 0.6557, 0.1359], ["W", 0.663, 0.1546, 0.0684], ["Se", 0.3322, 0.823, 0.0006], ["Se", 0.3314, 0.8229, 0.1357], ["W", 0.8313, 0.4901, 0.068], ["Se", 0.4987, 0.1566, 0.9996], ["Se", 0.4976, 0.1574, 0.1364], ["W", 0.9986, 0.8227, 0.0668], ["Se", 0.6646, 0.4897, 0.9998], ["Se", 0.664, 0.4899, 0.1357], ["W", 0.9996, 0.3239, 0.0674], ["Se", 0.6637, 0.9898, 0.9993], ["Se", 0.6659, 0.9892, 0.136], ["O", 0.9433, 0.954, 0.4459], ["O", 0.9781, 0.4369, 0.5423], ["Sc", 0.1128, 0.1039, 0.3973], ["O", 0.0531, 0.1136, 0.6449], ["O", 0.6726, 0.0339, 0.5235], ["O", 0.0379, 0.8962, 0.5555], ["Al", 0.1178, 0.3249, 0.8052], ["O", 0.2018, 0.219, 0.3256], ["O", 0.4264, 0.0221, 0.7615], ["Sc", 0.889, 0.0631, 0.7029], ["O", 0.2282, 0.6745, 0.4834], ["Al", 0.3803, 0.7244, 0.445], ["O", 0.234, 0.7664, 0.7742], ["Al", 0.7572, 0.0897, 0.3452], ["O", 0.7028, 0.5785, 0.6925], ["Al", 0.6081, 0.7587, 0.7838], ["Al", 0.2356, 0.9111, 0.7439], ["O", 0.7962, 0.276, 0.3521], ["Al", 0.8627, 0.4719, 0.4972], ["O", 0.0321, 0.3442, 0.6322], ["O", 0.2701, 0.5933, 0.5841], ["Sc", 0.1327, 0.741, 0.314], ["O", 0.9411, 0.5819, 0.6172], ["O", 0.7518, 0.1352, 0.7281], ["O", 0.9829, 0.9277, 0.3492], ["Sc", 0.4144, 0.5374, 0.6079], ["O", 0.7297, 0.6898, 0.3432], ["O", 0.4364, 0.3175, 0.4949], ["O", 0.4753, 0.1696, 0.6648], ["O", 0.0909, 0.8177, 0.7009], ["O", 0.9798, 0.9844, 0.7405], ["Al", 0.7137, 0.7274, 0.6695], ["O", 0.2861, 0.1049, 0.4027], ["O", 0.3223, 0.5828, 0.403], ["O", 0.6035, 0.6107, 0.7931], ["O", 0.8733, 0.3784, 0.7996], ["Al", 0.9759, 0.9862, 0.514], ["Al", 0.6105, 0.9623, 0.4564], ["O", 0.4546, 0.7618, 0.7879], ["Sc", 0.9097, 0.6297, 0.6947], ["O", 0.6008, 0.0055, 0.3099], ["Al", 0.4183, 0.2696, 0.4224], ["Sc", 0.0731, 0.9448, 0.6494], ["Sc", 0.5094, 0.9467, 0.8157], ["Al", 0.9032, 0.5361, 0.829], ["O", 0.8463, 0.3886, 0.6859], ["O", 0.7234, 0.6877, 0.4416], ["Al", 0.6518, 0.509, 0.7598], ["Al", 0.077, 0.2032, 0.2796], ["O", 0.7397, 0.2896, 0.4858], ["O", 0.2368, 0.9199, 0.4754], ["O", 0.0167, 0.2777, 0.7371], ["O", 0.2761, 0.3139, 0.4266], ["O", 0.5324, 0.5762, 0.5316], ["O", 0.0334, 0.0436, 0.2445], ["Sc", 0.8916, 0.687, 0.5677], ["O", 0.2715, 0.8451, 0.6155], ["O", 0.5208, 0.1807, 0.4158], ["Al", 0.2603, 0.297, 0.5003], ["Al", 0.4384, 0.8654, 0.3178], ["O", 0.9757, 0.655, 0.5009], ["Sc", 0.3278, 0.253, 0.6404], ["O", 0.3453, 0.8825, 0.8712], ["O", 0.0229, 0.2308, 0.415], ["O", 0.2385, 0.3116, 0.5724], ["Al", 0.125, 0.7468, 0.4636], ["Al", 0.5591, 0.4368, 0.5407], ["O", 0.9596, 0.4438, 0.439], ["Al", 0.1532, 0.4185, 0.6962], ["O", 0.5037, 0.4078, 0.374], ["O", 0.6918, 0.1352, 0.8657], ["O", 0.2931, 0.4054, 0.6706], ["O", 0.7788, 0.8413, 0.2614], ["O", 0.2839, 0.7064, 0.2921], ["O", 0.7857, 0.8604, 0.5343], ["Sc", 0.6596, 0.1781, 0.6663], ["O", 0.735, 0.4998, 0.5346], ["Al", 0.2644, 0.6988, 0.638], ["Al", 0.9577, 0.8826, 0.2805], ["O", 0.824, 0.4245, 0.8882], ["O", 0.749, 0.9244, 0.367], ["Al", 0.3651, 0.0053, 0.4096], ["Al", 0.1316, 0.0632, 0.7778], ["O", 0.6738, 0.9036, 0.8286], ["Al", 0.3803, 0.348, 0.3124], ["O", 0.3211, 0.9113, 0.3463], ["Al", 0.1852, 0.4008, 0.4107], ["Al", 0.7742, 0.9953, 0.5656], ["Al", 0.1583, 0.5297, 0.5274], ["O", 0.14, 0.3302, 0.2309], ["O", 0.9213, 0.1849, 0.3039], ["O", 0.0375, 0.7954, 0.2639], ["O", 0.221, 0.4862, 0.7701], ["O", 0.0051, 0.294, 0.8596], ["O", 0.4029, 0.738, 0.6839], ["O", 0.6827, 0.833, 0.7177], ["Sc", 0.9289, 0.2618, 0.4717], ["Al", 0.6651, 0.5519, 0.3894], ["O", 0.3761, 0.4885, 0.2905], ["Al", 0.0692, 0.2332, 0.5965], ["Al", 0.2984, 0.662, 0.7485], ["O", 0.2574, 0.0922, 0.7222], ["Al", 0.6482, 0.7217, 0.4974], ["O", 0.8767, 0.7822, 0.6413], ["O", 0.1585, 0.5796, 0.6889], ["O", 0.1648, 0.4004, 0.4892], ["O", 0.445, 0.9036, 0.4308], ["Al", 0.8391, 0.8431, 0.3947], ["O", 0.4737, 0.0982, 0.5511], ["Al", 0.8758, 0.3054, 0.7391], ["O", 0.0429, 0.6628, 0.8603], ["Al", 0.1807, 0.8031, 0.8375], ["O", 0.9443, 0.1258, 0.5435], ["O", 0.9784, 0.5227, 0.3187], ["Al", 0.9159, 0.4083, 0.6155], ["O", 0.4446, 0.2801, 0.2659], ["O", 0.1653, 0.9375, 0.8075], ["O", 0.754, 0.2565, 0.595], ["O", 0.1584, 0.1134, 0.501], ["Al", 0.2159, 0.007, 0.532], ["O", 0.4891, 0.4013, 0.607], ["O", 0.538, 0.987, 0.6416], ["Al", 0.4397, 0.1746, 0.7361], ["O", 0.5491, 0.3329, 0.7591], ["Al", 0.6607, 0.7907, 0.3192], ["Al", 0.8532, 0.289, 0.8615], ["O", 0.7603, 0.4695, 0.4057], ["O", 0.5833, 0.7166, 0.6269], ["O", 0.5497, 0.7871, 0.4713], ["Al", 0.9658, 0.3588, 0.3238], ["O", 0.4941, 0.7429, 0.3297], ["O", 0.7286, 0.1076, 0.4213], ["O", 0.0605, 0.7067, 0.3961], ["Al", 0.9339, 0.5352, 0.3859], ["O", 0.7586, 0.9847, 0.6353], ["Al", 0.3204, 0.5841, 0.3252], ["O", 0.2609, 0.0646, 0.6021], ["O", 0.1395, 0.4298, 0.3431], ["Al", 0.5767, 0.8574, 0.662], ["O", 0.1748, 0.2119, 0.8088], ["Al", 0.4016, 0.0169, 0.6146], ["Al", 0.6979, 0.2637, 0.4111], ["O", 0.8309, 0.5767, 0.7757], ["Al", 0.6442, 0.1729, 0.5395], ["H", 0.2297, 0.4018, 0.2422], ["H", 0.7773, 0.894, 0.2309], ["H", 0.4629, 0.2107, 0.2776], ["H", 0.1084, 0.0553, 0.222], ["H", 0.3504, 0.87, 0.9103], ["H", 0.7651, 0.9661, 0.8393], ["H", 0.85, 0.4663, 0.9238], ["H", 0.6791, 0.094, 0.9016]]}, "structure_after_r2scan": {"lattice_angstrom": [[11.424, 0.0, 0.0], [-5.712, 9.894, 0.0], [0.0, 0.0, 24.416]], "sites_fractional": [["W", 0.269, 0.7155, 0.0704], ["Se", 0.937, 0.3822, 0.0023], ["Se", 0.9366, 0.384, 0.1381], ["W", 0.4361, 0.0502, 0.0707], ["Se", 0.1037, 0.7167, 0.0015], ["Se", 0.1028, 0.7161, 0.139], ["W", 0.2708, 0.2171, 0.0697], ["Se", 0.937, 0.8832, 0.0013], ["Se", 0.9352, 0.8814, 0.1373], ["W", 0.4363, 0.5498, 0.0697], ["Se", 0.1042, 0.217, 0.0011], ["Se", 0.105, 0.2182, 0.1375], ["W", 0.6042, 0.8829, 0.0702], ["Se", 0.2699, 0.5503, 0.0013], ["Se", 0.2701, 0.5496, 0.1388], ["W", 0.6027, 0.3831, 0.0702], ["Se", 0.27, 0.0495, 0.0016], ["Se", 0.269, 0.05, 0.1389], ["W", 0.7689, 0.7158, 0.0694], ["Se", 0.4369, 0.3835, 0.0013], ["Se", 0.4364, 0.3838, 0.1387], ["W", 0.9375, 0.0504, 0.0697], ["Se", 0.6027, 0.7166, 0.0012], ["Se", 0.6028, 0.7154, 0.1384], ["W", 0.769, 0.2158, 0.0704], ["Se", 0.4367, 0.8834, 0.0027], ["Se", 0.4367, 0.8826, 0.1387], ["W", 0.9366, 0.5505, 0.0699], ["Se", 0.6021, 0.2157, 0.0021], ["Se", 0.6029, 0.217, 0.1391], ["W", 0.1035, 0.8826, 0.07], ["Se", 0.7691, 0.5492, 0.0015], ["Se", 0.7698, 0.5501, 0.1385], ["W", 0.1044, 0.3839, 0.0698], ["Se", 0.7703, 0.0501, 0.0017], ["Se", 0.7711, 0.0499, 0.1387], ["O", 0.9373, 0.9185, 0.4488], ["O", 0.9488, 0.4197, 0.5394], ["Sc", 0.0839, 0.0893, 0.3998], ["O", 0.0384, 0.0927, 0.6444], ["O", 0.6749, 0.0337, 0.5116], ["O", 0.0301, 0.8807, 0.556], ["Al", 0.095, 0.2989, 0.8015], ["O", 0.1719, 0.2131, 0.3265], ["O", 0.4062, 0.9987, 0.7604], ["Sc", 0.8704, 0.0404, 0.7014], ["O", 0.203, 0.663, 0.4824], ["Al", 0.3593, 0.7106, 0.4465], ["O", 0.2129, 0.7446, 0.7747], ["Al", 0.7322, 0.1097, 0.3415], ["O", 0.6831, 0.5606, 0.6915], ["Al", 0.5899, 0.7407, 0.7817], ["Al", 0.2138, 0.888, 0.7433], ["O", 0.7669, 0.2821, 0.3408], ["Al", 0.8349, 0.4587, 0.4961], ["O", 0.0081, 0.3243, 0.6295], ["O", 0.2418, 0.5826, 0.5842], ["Sc", 0.1089, 0.7409, 0.3134], ["O", 0.9189, 0.5618, 0.617], ["O", 0.7306, 0.1102, 0.7276], ["O", 0.9425, 0.9329, 0.3503], ["Sc", 0.3875, 0.5215, 0.6062], ["O", 0.7075, 0.6968, 0.344], ["O", 0.4151, 0.3031, 0.4936], ["O", 0.4637, 0.1463, 0.6633], ["O", 0.0612, 0.7945, 0.7039], ["O", 0.9556, 0.9683, 0.7451], ["Al", 0.6939, 0.708, 0.6672], ["O", 0.2606, 0.0959, 0.4009], ["O", 0.2996, 0.5625, 0.4085], ["O", 0.5835, 0.5918, 0.7914], ["O", 0.8624, 0.3618, 0.7965], ["Al", 0.9621, 0.9673, 0.5158], ["Al", 0.6092, 0.9432, 0.4416], ["O", 0.4346, 0.7401, 0.7864], ["Sc", 0.8878, 0.6105, 0.6946], ["O", 0.5918, 0.9635, 0.3138], ["Al", 0.3926, 0.2618, 0.4195], ["Sc", 0.0667, 0.9239, 0.6454], ["Sc", 0.4887, 0.9247, 0.8147], ["Al", 0.8813, 0.512, 0.8285], ["O", 0.8171, 0.3568, 0.6821], ["O", 0.6888, 0.6647, 0.4431], ["Al", 0.6285, 0.4872, 0.7582], ["Al", 0.0432, 0.1964, 0.2843], ["O", 0.7015, 0.2816, 0.4838], ["O", 0.2248, 0.9099, 0.4709], ["O", 0.9953, 0.256, 0.7335], ["O", 0.2498, 0.3006, 0.4278], ["O", 0.4992, 0.556, 0.5312], ["O", 0.0134, 0.0485, 0.2452], ["Sc", 0.8728, 0.6729, 0.5673], ["O", 0.2393, 0.8344, 0.6257], ["O", 0.4974, 0.1759, 0.4099], ["Al", 0.2392, 0.2841, 0.5009], ["Al", 0.411, 0.8458, 0.3313], ["O", 0.9541, 0.6409, 0.4996], ["Sc", 0.307, 0.2401, 0.6401], ["O", 0.3244, 0.8602, 0.871], ["O", 0.9938, 0.2079, 0.4214], ["O", 0.2188, 0.2972, 0.5729], ["Al", 0.1018, 0.7368, 0.4614], ["Al", 0.536, 0.423, 0.5398], ["O", 0.9157, 0.4217, 0.4353], ["Al", 0.1282, 0.4001, 0.6941], ["O", 0.4727, 0.4012, 0.3702], ["O", 0.6534, 0.119, 0.8567], ["O", 0.2702, 0.3909, 0.6695], ["O", 0.753, 0.8627, 0.2681], ["O", 0.2567, 0.6943, 0.3032], ["O", 0.7647, 0.8416, 0.5338], ["Sc", 0.644, 0.1445, 0.6612], ["O", 0.7134, 0.4926, 0.535], ["Al", 0.2365, 0.6831, 0.6399], ["Al", 0.9233, 0.8836, 0.2824], ["O", 0.8009, 0.3914, 0.8864], ["O", 0.7035, 0.8967, 0.3945], ["Al", 0.3444, 0.0012, 0.4056], ["Al", 0.1133, 0.0423, 0.7771], ["O", 0.6557, 0.8857, 0.8261], ["Al", 0.3467, 0.3404, 0.3105], ["O", 0.3031, 0.9182, 0.3407], ["Al", 0.1557, 0.3852, 0.4154], ["Al", 0.7538, 0.9806, 0.5618], ["Al", 0.1314, 0.5173, 0.527], ["O", 0.0508, 0.3429, 0.2509], ["O", 0.8882, 0.1652, 0.31], ["O", 0.0077, 0.7997, 0.2673], ["O", 0.1964, 0.464, 0.7693], ["O", 0.9711, 0.2486, 0.8538], ["O", 0.3788, 0.7152, 0.6827], ["O", 0.6616, 0.8137, 0.7147], ["Sc", 0.889, 0.2397, 0.4719], ["Al", 0.6351, 0.5471, 0.3851], ["O", 0.3268, 0.471, 0.2878], ["Al", 0.0482, 0.2122, 0.5961], ["Al", 0.2763, 0.6399, 0.7483], ["O", 0.237, 0.0649, 0.7198], ["Al", 0.6178, 0.7046, 0.4987], ["O", 0.859, 0.7678, 0.6401], ["O", 0.1324, 0.5604, 0.6899], ["O", 0.1407, 0.3873, 0.492], ["O", 0.4315, 0.8831, 0.4156], ["Al", 0.812, 0.8232, 0.4001], ["O", 0.443, 0.0643, 0.5462], ["Al", 0.8527, 0.2817, 0.7363], ["O", 0.0181, 0.6409, 0.8602], ["Al", 0.1584, 0.7814, 0.8379], ["O", 0.9276, 0.1043, 0.5437], ["O", 0.9603, 0.5241, 0.3139], ["Al", 0.8879, 0.3854, 0.6122], ["O", 0.4013, 0.265, 0.2629], ["O", 0.1468, 0.9177, 0.8075], ["O", 0.7268, 0.2315, 0.5893], ["O", 0.142, 0.1002, 0.5016], ["Al", 0.2132, 0.0023, 0.5287], ["O", 0.4673, 0.3862, 0.6067], ["O", 0.5103, 0.9562, 0.6348], ["Al", 0.4222, 0.1511, 0.7335], ["O", 0.5231, 0.3112, 0.7571], ["Al", 0.6364, 0.813, 0.3278], ["Al", 0.8276, 0.2589, 0.8558], ["O", 0.7318, 0.4641, 0.3984], ["O", 0.5635, 0.6979, 0.6245], ["O", 0.5202, 0.7773, 0.4785], ["Al", 0.9522, 0.3623, 0.3129], ["O", 0.465, 0.7193, 0.3377], ["O", 0.7033, 0.1156, 0.4141], ["O", 0.0349, 0.6964, 0.3945], ["Al", 0.9074, 0.5241, 0.3813], ["O", 0.7365, 0.9753, 0.6323], ["Al", 0.2918, 0.5693, 0.3317], ["O", 0.2505, 0.0575, 0.5997], ["O", 0.1049, 0.4207, 0.3519], ["Al", 0.5527, 0.8338, 0.6593], ["O", 0.1652, 0.1974, 0.8039], ["Al", 0.3805, 0.9992, 0.614], ["Al", 0.6772, 0.2705, 0.4065], ["O", 0.8052, 0.5497, 0.7755], ["Al", 0.6155, 0.1502, 0.5326], ["H", 0.1451, 0.4156, 0.2494], ["H", 0.7546, 0.9311, 0.2444], ["H", 0.4065, 0.1874, 0.2746], ["H", 0.099, 0.0585, 0.2333], ["H", 0.3373, 0.8584, 0.91], ["H", 0.7478, 0.9456, 0.8367], ["H", 0.8238, 0.4285, 0.9229], ["H", 0.6045, 0.1559, 0.8756]]}, "definitions": "The barrier for holes is the channel's valence edge less the insulator's, and that for electrons is the insulator's conduction edge less the channel's. By our own rule, the glass's valence edge passes over one filled level for every 20 anions, which in oxides usually puts it 0.2 to 0.7 eV under the highest, and with nitrogen can put it further. Its conduction edge passes over up to as many empty levels that are spread over fewer than ten atoms.", "run_times": ["r²SCAN and HSE06 on the channel in our DFT code, 2 runs (3 to 12 atoms): 24 to 45 s each on 16 vCPUs (AMD EPYC, Intel Xeon).", "melt, quench and vibrations of the glass with PET-MAD, 6 runs (125 atoms): 2,991 to 3,122 s each on 4 vCPUs (AMD EPYC).", "r²SCAN relaxation of the glass in our DFT code, 6 runs (125 atoms): 108 to 453 s each on 16 vCPUs (AMD EPYC, Intel Xeon).", "levels of the glass in our DFT code, once with HSE06 and twice with dielectric-dependent PBE0, 6 runs (125 atoms): 178 to 411 s each on 16 vCPUs (AMD EPYC, Intel Xeon).", "melt and quench of the film with PET-MAD, 16 runs (152 atoms): 2,308 to 3,425 s each on 4 vCPUs (AMD EPYC).", "relaxation of the sheet on the film with PET-MAD and D3, 16 runs (188 atoms): 581 to 938 s each on 4 vCPUs (AMD EPYC).", "r²SCAN+rVV10 relaxation of the stack in our DFT code, 16 runs (188 atoms): 78 to 265 s each on 16 vCPUs (AMD EPYC, Intel Xeon)."]}